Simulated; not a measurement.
{"formula": "Ba2MnScO6", "space_group": "Fm-3m", "property": "optical response and colour of a metal", "method": {"name": "r²SCAN+U (U = 1.7 eV on Mn)", "program": "dft", "known_error": "In our tests on 21 metals, its reflectance near 633 nm missed the measured one by 4 percentage points in the median, but by 19 to 28 in copper, TiN and AuAl₂, and in an earlier test by 38 in VN."}, "notes": ["The spectrum is that of independent particles, without local fields or spin–orbit coupling. The free electrons' damping isn't calculated, but taken as 0.1 eV. The transitions between bands are smeared by 0.1 eV, and their lifetimes, which would smooth peaks and dips, are left out.", "A reflectance is a flat surface's at normal incidence, and the colour is that of its mirror reflection in daylight. They and ε are means over polarisations. The film is free-standing and has that mean ε, and the sunlight is AM1.5G. The sphere is far smaller than the wavelength, and a value for a range is a mean over photon energy.", "These are the figures of the magnetic order that is given, and can change much with that order. The plasma energy and colour can be far off if the moments are false.", "The lowest plasmon is taken as the first energy at which ε₁ rises through zero with an ε₂ under 2, or under 5 if that zero is sharp. The strongest peak of energy loss can lie far higher.", "The remaining notes are on the crystal's structure and ground state.", "r²SCAN+U can choose the wrong magnetic order, or give one to a crystal that really has none."], "caution": "The crystal's structure or ground state is in some doubt; see the notes after the results.", "structure": {"cell": {"a": 8.063}, "sites": [["Ba", "8c", 0.25, 0.25, 0.25], ["Mn", "4a", 0, 0, 0], ["Sc", "4b", 0.5, 0.5, 0.5], ["O", "24e", 0.2381, 0, 0]], "relaxed_in": "r²SCAN+U (U = 1.7 eV on Mn)", "starting_structure": "a calculated one from the Alexandria database"}, "values": {"unscreened_plasma_energy_of_free_electrons_eV": 2.01, "lowest_plasmon_eV": 1.05, "interband_onset_eV": null, "width_of_clear_window_above_plasmon_eV": 1.8, "reflectance_percent": {"450 nm": 19, "550 nm": 14, "633 nm": 13, "650 nm": 12}, "permittivity_at_633_nm": {"ε1": 4.5, "ε2": 0.24}, "interband_ε2": {"0.5 eV": 3.1, "0.75 eV": 1.4, "1 eV": 0.35, "1.25 eV": 0.14, "1.5 eV": 0.18, "2 eV": 0.31, "3 eV": 1.6, "5 eV": 2.5}, "colour_CIELAB": {"L*": 44, "a*": 2, "b*": -9, "C*": 9}, "sunlight_absorbed_by_an_opaque_piece_percent": 80, "daylight_through_a_10_nm_film_percent": 91, "absorption_of_a_small_sphere_in_water_um2_per_um3": {"400 to 700 nm": 1.9, "700 to 1350 nm": 3.3}, "mean_interband_ε2_from_800_to_2500_nm": 0.8}, "ground_state": {"method": "r²SCAN+U", "program": "dft", "energy_above_hull_meV_per_atom": 37, "magnetic_order": "ferromagnetic"}, "notes_on_the_results": {"notes": ["With the transitions between bands, the lowest plasmon lies at 1.05 eV, where the mean ε₁ rises through zero and ε₂, with the free electrons' part, is 0.58.", "Up to 8 eV, the mean ε₂ of the transitions between bands has local peaks of 3.5 at 3.5 eV, 5.7 at 4.3 eV and 4.6 at 5.7 eV. It is already over 1 at 0.3 eV, the lowest energy that is looked at, so no onset is given. But it falls under 1 higher up. Counting only energies below 5 eV, it stays there longest from 0.83 eV, and that stretch ends at 2.85 eV. It stays under 1 from the plasmon up to 2.85 eV, which is a clear window of 1.80 eV.", "Between 0.5 and 5 eV, a small sphere of it in water absorbs with its most prominent peak at 0.83 eV, where its cross-section for each volume is 51 μm² per μm³ and ε is −3.2 + 1.7i. The sphere's plasmon needs ε₁ near −3.5 and a small ε₂.", "The remaining notes are on the crystal's structure and ground state.", "The Mn ions lie on a symmetry axis and, by a rough count from the net moment, may have their d level partly filled. Uniform strains that split it led to no clearly lower state, but no run started from a Jahn–Teller distortion that alternates from ion to ion. So r²SCAN+U could have missed a gap that needs such a distortion, or an order of the orbitals or charges.", "The crystal comes out as a metal with its U, which suits insulators: a U favours moments, and an order of charges or orbitals that would open a gap can be missed."]}, "run_times": {"this_property": ["r²SCAN+U single point with independent-particle optics (10 atoms, 1,024 k-points, 105 bands, k·p interpolation between the k-points, spin-polarised): 2.1 min on 4 vCPUs (Intel Xeon)."]}}